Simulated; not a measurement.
{"formula": "TmCoC", "space_group": "P4_2/mmc", "property": "electric field gradients and quadrupole couplings", "method": {"name": "r²SCAN", "program": "our DFT code", "known_error": "In our tests on 74 crystals, none a known magnet or with a U, 83 quadrupole couplings lay typically 10% from the measured ones, but small ones can be far off, and in four salts with nearly degenerate d orbitals Fe's Mössbauer splittings were mostly 1.6 to 3 times too large."}, "notes": ["The gradients are for atoms at rest. Vzz is the tensor's principal value of largest size. A coupling is the size of eQVzz/h, for the isotope's tabulated quadrupole moment Q (Stone, IAEA, INDC(NDS)-0833, 2021).", "The gradients are those of the magnetic state, whose order, uneven filling of the orbitals or slight distortion can give a site a gradient or an asymmetry that the structure's symmetry forbids. Where it makes a site's atoms differ, the largest is given. An NQR line leaves out the hyperfine field of that order, which would split it.", "In our tests on five metals of lanthanides with 4f in the core, each relaxed in both codes, our DFT code's and VASP's gradients at atoms other than the lanthanide and Pt differed by up to a quarter, and small ones and their asymmetries by more.", "Any hyperfine field from the 4f moments of Tm is left out.", "The remaining notes are on the crystal's structure and ground state.", "Tm is calculated as trivalent, with its 4f electrons held in the core, so their moment and levels are left out. Its PAW file is pslibrary's, regenerated with an added f projector that was set by agreement with VASP.", "r²SCAN can give a metal moments that are too large, or that the real one lacks, and can choose the wrong order."], "caution": "Some of these results are doubtful; see the notes after them.", "values": {"sites": {"Tm": {"Vzz_1e21_V_per_m2": null}, "Co": {"Vzz_1e21_V_per_m2": -12.0, "asymmetry": 0.1, "Vzz_axis": "at right angles to c (towards a neighbouring C)", "isotope": "59Co", "quadrupole_coupling_size_MHz": 122, "highest_NQR_line_MHz": 26.1}, "C": {"Vzz_1e21_V_per_m2": -2.65, "asymmetry": 0.06}}}, "structure": {"cell": {"a": 3.605, "c": 6.714}, "sites": [["Tm", "2e", 0, 0, 0.25], ["Co", "2b", 0.5, 0.5, 0], ["C", "2c", 0, 0.5, 0]], "relaxed_in": "r²SCAN", "starting_structure": "a calculated one from the Materials Project"}, "ground_state": {"method": "r²SCAN", "program": "our DFT code", "energy_above_hull_meV_per_atom": 0, "magnetic_order_without_4f_moments": "antiferromagnetic"}, "notes_on_the_results": {"notes": ["In 10²¹ V/m², Vzz comes out as −8.04 (asymmetry 0.05) at Tm. That isn't given as a value, since the 4f electrons are frozen as a round shell, which leaves out their own gradient.", "Among the atoms of Co, Vzz lies along 2 different directions.", "By Löwdin's projections, Co's d orbitals hold 7.64 electrons, and dxy + dx²−y² − (dxz + dyz)/2 − dz² is +0.41, with z along the axis of Vzz. These counts move charge from anions to cations, so they compare only between sites with like neighbours, and to about 0.03 electron. A positive imbalance makes Vzz more positive, but uneven p orbitals, which aren't counted, often outweigh it.", "At C, a coarser mesh of k-points may change the gradient by up to a quarter, or by 0.04 × 10²¹ V/m² where it is small."]}, "run_times": {"this_property": ["Our DFT code, r²SCAN single point with electric field gradients, 2 runs (24 atoms, spin-polarised): 23 s (245 k-points) and 34 s (600 k-points) on 16 vCPUs (AMD EPYC).", "Our DFT code, r²SCAN single point (24 atoms, 245 k-points, spin-polarised): 36 s on 16 vCPUs (AMD EPYC).", "Together these used 25 vCPU-minutes."]}}